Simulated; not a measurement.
{"formula": "EuBi2O4I", "space_group": "P4/mmm", "property": "surface energy and band edges", "of": {"face": "(0 0 1)", "termination": "half a plane of I, with Bi at 2.36 Å beneath it as cut"}, "method": {"name": "r²SCAN on a slab, with HSE06 for the band edges that are marked so", "program": "dft", "known_error": "Magnets with a gap are untested, and on ten faces of other crystals ionisation energies were on average 0.8 eV too low in r²SCAN and 0.4 eV off in HSE06, and up to 1.7 and 1.1 too low."}, "notes": ["The slab was started in the crystal's magnetic order, and no other was tried at the face.", "Its f electrons can settle in other orbitals than the crystal's, which isn't checked directly. In our tests that moved a metal's surface energy by about 0.1 J/m², and made an oxide's far too high.", "The moments are sizes, for each element's outermost atoms, however deep those lie. Each is within a sphere whose radius is about 0.4 of its atom's shortest bond, so a change in that bond at the face changes the value by that alone.", "The cut leaves half of one plane on each side, and a face that ends in a whole plane can have very different values.", "The cut breaks 25.7 Bi–I (3.65 Å) bonds per nm², for the two new faces together.", "The slab's atoms weren't shaken in DFT, so any distortion that orders the orbitals at the face may have been missed. In our tests with a U on six faces whose ions have a choice of orbitals, shaking lowered two surface energies, by 12 and 23%.", "The slab is bare and stoichiometric. A learned potential (PET-OMat) chose its cut and starting positions, from which r²SCAN relaxed it, with its middle held. A reconstruction may have been missed.", "The remaining notes are on the crystal's structure and ground state.", "r²SCAN puts Eu's filled 4f levels too high, which narrows the gap of a compound of divalent Eu or closes it, and its volume can be 5% too small. It also binds trivalent Eu too weakly, by about 0.6 eV for each Eu atom beyond its usual error, in our test against measurement.", "Beside the open 4f shell of trivalent Ce, Eu or Yb, the gap in r²SCAN usually opens at the 4f levels, and was 4 to 8 times too narrow in our tests on five oxides.", "With spin–orbit coupling a gap in r²SCAN is usually too narrow, so it needn't be nearer the real one than the gap without.", "r²SCAN can choose the wrong magnetic order, or give one to a crystal that really has none."], "caution": "The crystal's structure or ground state is in some doubt; see the notes after the results.", "structure": {"cell": {"a": 3.944, "c": 9.708}, "sites": [["Eu", "1a", 0, 0, 0], ["Bi", "2h", 0.5, 0.5, 0.2568], ["O", "4i", 0, 0.5, 0.1462], ["I", "1b", 0, 0, 0.5]], "relaxed_in": "r²SCAN", "starting_structure": "a measured one from the Crystallography Open Database", "slab": {"atoms": 96, "thickness_A": 29.1, "surface_cell": {"a": 7.89, "b": 7.89, "gamma": 90.0}}}, "values": {"surface_energy_J_per_m2": 0.27, "ionisation_energy_eV": 6.81, "electron_affinity_eV": 6.26, "ionisation_energy_hse06_eV": 7.17, "electron_affinity_hse06_eV": 5.05, "gap_at_face_eV": 0.55, "tensile_surface_stress_averaged_over_directions_N_per_m": 0.7, "outer_atoms_move_out_from_slab_middle_A": {"I": -0.17}, "moment_within_spheres_of_topmost_atoms_μB": {"Eu": 6.01}, "their_moment_within_spheres_in_the_crystal_μB": {"Eu": 6.01}}, "ground_state": {"method": "r²SCAN", "program": "dft", "energy_above_hull_meV_per_atom": 0, "magnetic_order": "antiferromagnetic"}, "notes_on_the_results": {"notes": ["The values leave out spin–orbit coupling, which takes the crystal's gap from 0.55 to 0.38 eV, and can move both band edges.", "The remaining notes are on the crystal's structure and ground state.", "Its Eu has a moment of about 6 μB, which marks it as trivalent, or nearly so. The real trivalent ion has no moment in its ground state, since its orbital moment, which is left out here, cancels its spin. r²SCAN also puts its one empty majority-spin 4f level at or just above the Fermi level, which closes any real gap or makes it far too narrow."]}, "run_times": {"this_property": ["The learned potential PET-OMat, first guess at the structure, which DFT may not use (16 atoms): 9 s on 4 vCPUs (AMD EPYC).", "The learned potential PET-OMat, screening and relaxations of candidate slabs, 3 runs: from 40 s (at most 96 atoms, 1 face) to 4.2 min (at most 96 atoms, 13 faces) on 16 vCPUs (AMD EPYC), summing to 8.8 min.", "r²SCAN relaxation in a fixed cell, 5 runs (spin-polarised, cell with vacuum): from 72 s (64 atoms, 9 k-points, 5 steps) to 3.6 min (48 atoms, 30 k-points, 5 steps) on 16 vCPUs (AMD EPYC), summing to 10 min.", "r²SCAN single point, 9 runs (spin-polarised): from 13 s (16 atoms, 144 k-points) to 4.4 min (48 atoms, 70 k-points, cell with vacuum) on 16 vCPUs (AMD EPYC), summing to 12 min.", "r²SCAN single point with band energies, 2 runs (spin-polarised, cell with vacuum): 3.5 min (96 atoms, 16 k-points, bands at 16 k-points) and 5.9 min (48 atoms, 70 k-points, bands at 21 k-points) on 16 vCPUs (AMD EPYC).", "r²SCAN single point with band energies, 2 runs (16 atoms, bands at 1 k-point, spin-polarised): 24 s (32 k-points) and 30 s (72 k-points) on 4 vCPUs (AMD EPYC).", "HSE06 single point with band energies (16 atoms, 32 k-points, bands at 4 k-points, spin-polarised): 52 s on 16 vCPUs (AMD EPYC).", "HSE06 single point, 2 runs (spin-polarised, cell with vacuum): 5.3 min (32 atoms, 12 k-points) and 13 min (64 atoms, 9 k-points) on 16 vCPUs (AMD EPYC).", "Together these used 16 vCPU-hours.", "These runs were for 2 cuts of its faces together."]}}